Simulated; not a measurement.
{"formula": "Mn5Si4O14", "space_group": "P-1", "property": "relaxed structure and formation energy", "method": {"name": "r²SCAN+U (U = 1.7 eV on Mn)", "program": "dft", "known_error": "On oxides and halides with a U in our tests, it missed measured formation enthalpies by 0.03 eV per atom and volumes by 1% on average. Its competing phases and elements may have used any of our builds. Put on one zero, their energies agreed within 0.13 meV per atom in nine of ten, but about one magnetic run in fifty ended in another state."}, "notes": ["A learned potential took the relaxation's first steps, and DFT finished it. No distortion of lower symmetry was looked for, except any that an order of spins or orbitals brings, so the crystal may be unstable against one.", "The hull is built from a list of measured and predicted phases of these elements, in the same method. Most of those were relaxed by a learned potential and then loosely by DFT, which in a few left the potential's cell as it was.", "The energies of the metals with a U, and of O₂, F₂ and Cl₂, each have a shift that is fitted to measured formation enthalpies.", "A label such as Mn1 counts that element's sites, in the structure's order.", "The formation energy is relative to Mn's fitted energy, diamond Si and O₂'s fitted energy.", "Its gap is called direct or indirect in the zone of the magnetic cell, which is twice as large as the crystal's primitive cell and folds its bands.", "In our tests on oxides of divalent Mn or Ni, the gap in r²SCAN with a U was mostly too narrow, by up to 1.8 eV.", "r²SCAN+U can choose the wrong magnetic order, or give one to a crystal that really has none."], "caution": "Some of these results are doubtful; see the notes after them.", "values": {"formation_energy_eV_per_atom": -2.564, "energy_above_hull_meV_per_atom": 60, "band_gap_eV": 0.95, "gap_is_direct": false, "least_direct_gap_eV": 0.97, "density_g_per_cm3": 3.48, "volume_Å3_per_atom": 12.68, "magnetic_order": "antiferromagnetic", "kind_of_order_is_decided_in_this_method": true, "net_moment_μB_per_formula_unit": 0.0, "dimensions_of_bonding": 3, "is_polar": false, "nearest_neighbours_Å": {"Si–O": 1.6, "Mn–O": 1.87}, "neighbours": {"Mn1": "6 O at 2.14 to 2.27 Å [distorted MnO₆ trigonal prism]", "Mn2": "4 O at 1.87 to 1.91 Å [MnO₄ square, angles 84 to 96°]", "Mn3": "5 O at 1.92 to 2.06 Å and 3 Mn (1 at 3.08, 1 at 3.16 and 1 at 3.23 Å)", "Mn4": "5 O at 1.97 to 2.32 Å", "Mn5": "6 O (5 at 2.01 to 2.20 and 1 at 2.80 Å), 1 Si at 3.06 Å and 3 Mn (1 at 3.07, 1 at 3.08 and 1 at 3.14 Å) [1 more O at 3.35 Å]", "Si1, Si2, Si3 and Si4": "4 O at 1.60 to 1.66 Å [SiO₄ tetrahedron, angles 103 to 115°]", "O1, O7, O10 and O14": "1 Si at 1.61 to 1.66 Å and 2 Mn at 1.91 to 2.20 Å", "O2 and O11": "2 Si at 1.61 to 1.64 Å (130 to 131° apart)", "O3, O5, O6, O8, O9 and O13": "1 Si at 1.60 to 1.65 Å and 2 Mn (1 at 1.87 to 1.97 and 1 at 2.18 to 2.24 Å)", "O4": "1 Si at 1.63 Å and 3 Mn (1 at 2.01, 1 at 2.27 and 1 at 2.32 Å)", "O12": "1 Si at 1.64 Å and 3 Mn (1 at 1.95, 1 at 2.14 and 1 at 2.80 Å)"}, "shortest_distances_of_other_pairs_Å": {"Mn–Si": 2.83, "Si–Si": 2.95}, "lowest_mixture_of_other_formulas": [{"formula": "MnSiO3", "space_group": "P-1", "share_of_atoms": 0.58, "formation_energy_eV_per_atom": -2.711, "structure_is_from": "the Materials Project"}, {"formula": "Mn7SiO12", "space_group": "I4_1/acd", "share_of_atoms": 0.29, "formation_energy_eV_per_atom": -2.225}, {"formula": "SiO2", "space_group": "P3_221", "share_of_atoms": 0.13, "formation_energy_eV_per_atom": -3.12, "structure_is_from": "the Materials Project"}], "energy_above_that_mixture_meV_per_atom": 60}, "structure": {"cell": {"a": 7.606, "b": 8.911, "c": 9.451, "alpha": 103.88, "beta": 99.88, "gamma": 104.56}, "sites": [["Mn", "2i", 0.1373, 0.0699, 0.2702], ["Mn", "2i", 0.2139, 0.7293, 0.2358], ["Mn", "2i", 0.2598, 0.3045, 0.6033], ["Mn", "2i", 0.2783, 0.1927, 0.9052], ["Mn", "2i", 0.3678, 0.4321, 0.2204], ["Si", "2i", 0.0737, 0.8095, 0.9267], ["Si", "2i", 0.2025, 0.923, 0.5643], ["Si", "2i", 0.271, 0.5618, 0.9139], ["Si", "2i", 0.404, 0.6789, 0.548], ["O", "2i", 0.0144, 0.1635, 0.4452], ["O", "2i", 0.1313, 0.6524, 0.8461], ["O", "2i", 0.1448, 0.9604, 0.8655], ["O", "2i", 0.1534, 0.2278, 0.1139], ["O", "2i", 0.1528, 0.8534, 0.1095], ["O", "2i", 0.2197, 0.9075, 0.3902], ["O", "2i", 0.2045, 0.3724, 0.8031], ["O", "2i", 0.2406, 0.5614, 0.0822], ["O", "2i", 0.2863, 0.1158, 0.6636], ["O", "2i", 0.3021, 0.6175, 0.3682], ["O", "2i", 0.3388, 0.8278, 0.6322], ["O", "2i", 0.3685, 0.258, 0.4312], ["O", "2i", 0.3647, 0.5305, 0.6216], ["O", "2i", 0.4902, 0.6518, 0.936]], "relaxed_in": "r²SCAN+U (U = 1.7 eV on Mn)", "before_relaxation": {"source": "a calculated one from the Materials Project", "space_group": "P-1", "cell": {"a": 7.813, "b": 8.971, "c": 9.58, "alpha": 103.65, "beta": 99.4, "gamma": 104.05}, "sites": [["Mn", "2i", 0.1341, 0.0716, 0.2687], ["Mn", "2i", 0.2374, 0.7397, 0.2384], ["Mn", "2i", 0.2562, 0.3041, 0.5999], ["Mn", "2i", 0.2751, 0.1924, 0.9046], ["Mn", "2i", 0.364, 0.4243, 0.2246], ["Si", "2i", 0.0787, 0.81, 0.9298], ["Si", "2i", 0.1975, 0.9201, 0.5623], ["Si", "2i", 0.2868, 0.57, 0.9168], ["Si", "2i", 0.4112, 0.6829, 0.5508], ["O", "2i", 0.0134, 0.1681, 0.4444], ["O", "2i", 0.138, 0.6528, 0.8514], ["O", "2i", 0.1414, 0.9598, 0.8645], ["O", "2i", 0.1441, 0.2309, 0.107], ["O", "2i", 0.1634, 0.859, 0.1108], ["O", "2i", 0.2155, 0.9082, 0.3895], ["O", "2i", 0.2287, 0.3804, 0.8114], ["O", "2i", 0.2663, 0.5718, 0.0877], ["O", "2i", 0.2762, 0.1123, 0.6611], ["O", "2i", 0.3257, 0.6278, 0.3705], ["O", "2i", 0.3383, 0.8293, 0.629], ["O", "2i", 0.3643, 0.2573, 0.4175], ["O", "2i", 0.3661, 0.5307, 0.6193], ["O", "2i", 0.4968, 0.6675, 0.9309]]}}, "notes_on_the_results": {"notes": ["Through their 6 O, Mn1 and Mn5 each share edges with 3 Mn and 1 Si, and corners with 2 Mn (Mn–O–Mn 96 to 126°) and 4 Si. Through its 4 O, Mn2 shares edges with 2 Mn, and corners with 4 Si. Through their 5 O, Mn3 and Mn4 each share edges with 2 Mn, and corners with 2 Mn (Mn–O–Mn 96 to 126°) and 5 Si. Through their 4 O, Si1 and Si4 each share an edge with 1 Mn, and corners with 5 Mn and 1 Si (Si–O–Si 130 to 131°). Through their 4 O, Si2 and Si3 each share corners with 6 Mn and 1 Si (Si–O–Si 130 to 131°).", "No other structure of this formula was found to lie lower.", "Occupations of the d shells' natural orbitals, out of 1 for each spin, with U = 1.7 eV on Mn: Mn1, majority 1.00 × 2, 0.99 × 2, 0.98 and minority 0.08 × 2, 0.04, 0.03, 0.02; Mn2, majority 1.00 × 2, 0.99, 0.97, 0.48 and minority 0.26, 0.09, 0.08, 0.07, 0.06; Mn3, majority 1.00, 0.99 × 2, 0.98, 0.45 and minority 0.23, 0.14, 0.08, 0.07, 0.06; Mn4, majority 1.00 × 2, 0.99 × 2, 0.98 and minority 0.09, 0.07, 0.04, 0.03, 0.02. Other sites are left out.", "The electrons with a U may settle in several states, and this is the lowest that a search found in this cell."]}, "run_times": {"relaxation_and_ground_state": ["The learned potential PET-OMat, first guess at the structure, which DFT may not use (46 atoms): 16 s on 4 vCPUs (Intel Xeon).", "r²SCAN+U single point, 3 runs (46 atoms, spin-polarised): from 31 s (18 k-points) to 2.2 min (48 k-points, light settings) on 4 vCPUs, summing to 3.9 min.", "r²SCAN+U single point, 56 runs (spin-polarised): from 13 s (92 atoms, 6 k-points, light settings) to 3.2 min (92 atoms, 24 k-points, light settings) on 16 vCPUs, summing to 48 min.", "r²SCAN+U single point, 3 runs (92 atoms, spin-polarised, light settings): from 4 s (6 k-points) to 4 s (18 k-points) on one H100 GPU, summing to 13 s.", "r²SCAN+U search for the lowest filling of the orbitals, 2 runs (spin-polarised, light settings): 2.3 min (92 atoms, 4 k-points) and 2.9 min (46 atoms, 8 k-points) on 4 vCPUs.", "r²SCAN+U relaxation, 4 runs (spin-polarised): from 45 s (46 atoms, 36 k-points, 8 steps) to 5.2 min (92 atoms, 24 k-points, 10 steps) on 16 vCPUs, summing to 12 min.", "r²SCAN+U relaxation (92 atoms, 24 k-points, spin-polarised, 9 steps): 11 s on one H100 GPU.", "r²SCAN+U single point with band energies, 2 runs (92 atoms, 48 k-points, spin-polarised): 2.1 min (bands at 45 k-points) and 3.5 min (bands at 78 k-points) on 16 vCPUs (Intel Xeon 6975P-C).", "Together these used 18 vCPU-hours and 23 s of an H100."]}}